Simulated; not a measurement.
{"formula": "TlCuNpS3", "space_group": "Cmcm", "property": "magnetic ground state among collinear orders", "method": {"name": "r²SCAN", "program": "dft", "known_error": "On compounds of Ce, Yb and the actinides in our tests, it told rightly whether a magnet has a net moment or is an antiferromagnet in 29 of 41, and gave moments to 30 of 43 that have no magnetic order."}, "notes": ["The moments are spins alone, and a site's is that within a sphere whose radius is about 0.4 of its atom's shortest bond.", "A label such as S1 counts that element's sites, in the structure's order.", "A partly filled 5f shell has several states in r²SCAN, and a calculation can end in one that is up to 0.1 eV per atom above the lowest, with another gap and another ranking of the magnetic orders.", "The moments on neptunium are the spins alone, without the orbital moment, which opposes the spin and is usually as large or larger. The real moments on neptunium, and their order, may be quite different, or they may vanish.", "r²SCAN puts the filled 5f levels of neptunium too high and the empty ones too low, so the real gap may be much wider than r²SCAN's. The ground state leaves out spin–orbit coupling, which may narrow or close its gap."], "caution": "Some of these results are doubtful; see the notes after them.", "structure": {"cell": {"a": 3.972, "b": 14.016, "c": 10.319}, "sites": [["Tl", "4c", 0, 0.2558, 0.25], ["Cu", "4c", 0, 0.5353, 0.25], ["Np", "4a", 0, 0, 0], ["S", "4c", 0, 0.9413, 0.25], ["S", "8f", 0, 0.3769, 0.5627]], "relaxed_in": "r²SCAN", "starting_structure": "a calculated one from the Open Quantum Materials Database"}, "values": {"magnetic_order": "ferromagnetic", "kind_of_order_is_decided_in_this_method": false, "net_moment_μB_per_formula_unit": 3.0, "magnetisation_T": 0.24, "site_moments_μB": {"Cu": -0.06, "Np": 2.98, "S1": -0.05, "S2": -0.06}, "list_of_orders": [{"order": "spins opposed in none of the Np–Np pairs at 3.97 Å, none at 5.16 Å and all at 7.28 Å", "energy_meV_per_magnetic_atom": -182}, {"order": "spins opposed in all of the Np–Np pairs at 3.97 Å, none at 5.16 Å and half at 7.28 Å", "energy_meV_per_magnetic_atom": -169}, {"order": "spins opposed in all of the Np–Np pairs at 3.97 Å, half at 5.16 Å and half at 7.28 Å", "energy_meV_per_magnetic_atom": -167}, {"order": "spins opposed in all of the Np–Np pairs at 3.97 Å, all at 5.16 Å and half at 7.28 Å", "energy_meV_per_magnetic_atom": -165}, {"order": "parallel spins", "energy_meV_per_magnetic_atom": 0}]}, "ground_state": {"method": "r²SCAN", "program": "dft", "energy_above_hull_meV_per_atom": 0}, "notes_on_the_results": {"notes": ["By their coarse meshes of k-points, the list's energies can be several meV off.", "The magnetic order is undecided, since the lowest states are too close to rank with confidence. One of them has opposed spins and no net moment, and the values are for another. The pairs that S bridges at over 140° are Np–S–Np at 5.16 Å (145°).", "This is the lowest state found from ten collinear starts. The list's distances and energies, per Np, are from rougher runs with fewer k-points, on the structure relaxed from parallel spins. With the full k-points, and relaxed only where that promised a gain, the best other state lies 0.1 meV per Np higher. The list leaves out further states, from −24 up.", "The rougher runs and the final ones disagree by far more than their k-points explain, so they probably reached different fillings of the orbitals. So the differences from parallel spins in the list aren't couplings of the spins, and the order is in doubt.", "Its bands and formation energy have no values with spin–orbit coupling, since the further runs for that didn't find the crystal's gap again, even without the coupling.", "The sizes of their spin moments in μB with the coupling, and in brackets without it, are: Np 2.82 (3.05), net 2.87 (3.00) per formula unit."]}}